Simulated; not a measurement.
{"formula": "W3MoTe6Se2", "space_group": "P-6m2", "property": "Bader charges", "method": {"name": "r²SCAN+rVV10, with Bader's analysis of the density", "program": "our DFT code", "known_error": "In our tests on over 100 crystals, our DFT code's and VASP's mean charges of an element differed by 0.01 e in the median, and by about 0.3 e at most, in perchlorates, where our DFT code's match a calculation with all the electrons."}, "notes": ["Sites are numbered by element in the order of the structure's list, and are given only where an element's atoms differ by 0.05 e or more.", "A Bader charge is not an oxidation state: in a salt it's usually smaller, and in an alloy it also counts how the atoms share the space.", "Our own script averages the atoms' charges, and gives any maximum of the density on a bond between two like atoms of a non-metal or metalloid to those atoms.", "The values leave out spin–orbit coupling.", "The remaining notes are on the crystal's structure and ground state.", "The ground state's two gaps alone don't show whether spin–orbit coupling has inverted the bands.", "With spin–orbit coupling a gap in r²SCAN+rVV10 is usually too narrow, unless the bands are inverted, so it needn't be nearer the real one than the gap without."], "caution": "The crystal's structure or ground state is in some doubt; see the notes after the results.", "values": {"mean_charges_e": {"W": 0.88, "Mo": 0.65, "Te": -0.34, "Se": -0.62}, "charges_of_unlike_sites_e": {"W1": 1.22, "W2": 0.71}, "mean_basin_volumes_Å3": {"W": 16.1, "Mo": 15.8, "Te": 29.4, "Se": 25.8}}, "structure": {"cell": {"a": 3.474, "c": 27.927}, "sites": [["W", "1a", 0, 0, 0], ["W", "2h", "1/3", "2/3", 0.2433], ["Mo", "1b", 0, 0, 0.5], ["Te", "2g", 0, 0, 0.178], ["Te", "2g", 0, 0, 0.3087], ["Te", "2h", "1/3", "2/3", 0.4348], ["Se", "2h", "1/3", "2/3", 0.0576]], "relaxed_in": "r²SCAN+rVV10", "starting_structure": "a calculated one from the Alexandria database"}, "ground_state": {"method": "r²SCAN+rVV10", "program": "our DFT code", "energy_above_hull_meV_per_atom": 41, "magnetic_order": "none"}, "notes_on_the_results": {"notes": ["The remaining notes are on the crystal's structure and ground state.", "In r²SCAN+rVV10, a gap as narrow as this crystal's is often half the real one, or less."]}, "run_times": {"this_property": ["Our DFT code, r²SCAN+rVV10 single point with Bader charges (12 atoms, 242 k-points): 70 s on 4 vCPUs (AMD EPYC)."]}}